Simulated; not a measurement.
{"formula": "K3Pt2O4", "space_group": "Cmcm", "property": "surface energy and work function", "of": {"face": "(1 1 1)", "terminations": ["K, with O at 0.24 Å beneath it as cut", "K, with PtO2 at 0.15 Å beneath it as cut"]}, "method": {"name": "r²SCAN on a slab", "program": "dft", "known_error": "In our r²SCAN tests on four faces of Fe and Ni, work functions were 0.25 to 1.0 eV too low, and Fe's mean surface energy matched measurement; other magnets' are untested."}, "notes": ["The slab was started in the crystal's magnetic order, and no other was tried at the face.", "The surface stress is rough: in our test on one face of a metal, it went from 0.8 to 1.9 N/m with the mesh and the thickness.", "The cut breaks 14.3 K–O (2.65 to 2.85 Å) and 2.9 Pt–O (2.00 to 2.02 Å) bonds per nm², for the two new faces together.", "The slab's two sides differ, so its energy and stress are their means, and any pair of numbers is in the order of the terminations.", "The slab is bare and stoichiometric. A learned potential (PET-OMat) chose its cut and starting positions, from which r²SCAN relaxed it, with its middle held. A reconstruction may have been missed, and no other thickness was tried.", "The values leave out spin–orbit coupling.", "The remaining notes are on the crystal's structure and ground state.", "The ground state's two gaps alone don't show whether spin–orbit coupling has inverted the bands.", "r²SCAN can choose the wrong magnetic order, or give one to a crystal that really has none."], "caution": "The crystal's structure or ground state is in some doubt; see the notes after the results.", "structure": {"cell": {"a": 6.06, "b": 9.278, "c": 11.522}, "sites": [["K", "4c", 0, 0.2825, 0.25], ["K", "8f", 0, 0.354, 0.5666], ["Pt", "4a", 0, 0, 0], ["Pt", "4c", 0, 0.9163, 0.25], ["O", "16h", 0.2094, 0.0878, 0.6139]], "relaxed_in": "r²SCAN", "starting_structure": "a measured one from the Crystallography Open Database", "slab": {"atoms": 54, "thickness_A": 13.9, "surface_cell": {"a": 5.54, "b": 12.79, "gamma": 80.0}}}, "values": {"mean_surface_energy_J_per_m2": 0.64, "work_function_eV": [3.47, 2.85], "mean_tensile_surface_stress_averaged_over_directions_N_per_m": 0.5, "outer_atoms_move_out_from_slab_middle_A": [{"K": 0.03}, {"K": 0.04}]}, "ground_state": {"method": "r²SCAN", "program": "dft", "energy_above_hull_meV_per_atom": 0, "magnetic_order": "ferromagnetic", "kind_of_order_is_decided_in_this_method": false}, "notes_on_the_results": {"notes": ["The remaining notes are on the crystal's structure and ground state.", "The magnetic order is undecided, since the lowest states are too close to rank with confidence.", "In r²SCAN, a gap as narrow as this crystal's is often half the real one, or less."]}, "run_times": {"this_property": ["The learned potential PET-OMat, first guess at the structure, which DFT may not use (18 atoms): 10 s on 4 vCPUs (AMD EPYC).", "The learned potential PET-OMat, screening and relaxations of candidate slabs, 3 runs (at most 96 atoms): from 74 s (1 face) to 5.8 min (13 faces) on 16 vCPUs (AMD EPYC), summing to 8.6 min.", "r²SCAN relaxation in a fixed cell, 3 runs (54 atoms, spin-polarised, cell with vacuum): from 1.9 min (24 k-points, 5 steps) to 4.2 min (21 k-points, 6 steps) on 16 vCPUs (AMD EPYC), summing to 8.8 min.", "r²SCAN single point, 6 runs (spin-polarised): from 67 s (18 atoms, 650 k-points) to 5.1 min (54 atoms, 50 k-points, cell with vacuum) on 16 vCPUs (AMD EPYC), summing to 13 min.", "r²SCAN single point with band energies (54 atoms, 50 k-points, bands at 18 k-points, spin-polarised, cell with vacuum): 2.7 min on 16 vCPUs (AMD EPYC).", "Together these used 8.8 vCPU-hours.", "These runs were for 3 cuts of its faces together."]}}